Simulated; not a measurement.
{"formula": "Ag2CdZn3Ga2S8", "space_group": "P1", "property": "infrared spectrum", "method": {"name": "r²SCAN, from the harmonic vibrations at Γ and the Born charges", "program": "dft", "known_error": "In our tests of r²SCAN on 200 measured infrared and Raman lines of 41 crystals, half of the frequencies were within 1.6% and nine in ten within 7%, soft ones worst, but no intensity was compared with a measurement."}, "notes": ["By symmetry, the optical modes are 45A, seen in both Raman and infrared spectra.", "Only a few kinds of bond are examined in naming a mode's motion, so it may also stretch others.", "The lines are at their harmonic, transverse frequencies. Stability away from Γ wasn't calculated. Intensities are areas, averaged over directions and for a mole of the formula as it's written. A relative one has the largest as 100. Only the main shares of the kinetic energy are given.", "The remaining notes are on the crystal's structure and ground state.", "r²SCAN puts Cu's and Ag's filled d levels too high, so such a compound's gap is typically 0.6 to 1.1 eV too narrow, and can close."], "caution": "Some of these results are doubtful; see the notes after them.", "values": {"infrared_active_lines": 45, "strongest_line_cm-1": 286, "its_intensity_km_per_mol": 479, "total_intensity_km_per_mol": 4285, "highest_polar_longitudinal_frequency_cm-1": 381, "lines": [{"frequency_cm-1": 42, "symmetry": "A", "relative_intensity": 0, "raman_active": true, "kinetic_energy": "Ag 75%"}, {"frequency_cm-1": 48, "symmetry": "A", "relative_intensity": 0, "raman_active": true, "kinetic_energy": "Ag 64%"}, {"frequency_cm-1": 49, "symmetry": "A", "relative_intensity": 0, "raman_active": true, "kinetic_energy": "Ag 43%, Cd 30%"}, {"frequency_cm-1": 59, "symmetry": "A", "relative_intensity": 0, "raman_active": true, "kinetic_energy": "Ag 64%"}, {"frequency_cm-1": 61, "symmetry": "A", "relative_intensity": 0, "raman_active": true, "kinetic_energy": "Zn 42%, Ag 33%, S 17%"}, {"frequency_cm-1": 65, "symmetry": "A", "relative_intensity": 0, "raman_active": true, "kinetic_energy": "Ag 58%, Cd 16%"}, {"frequency_cm-1": 67, "symmetry": "A", "relative_intensity": 0, "raman_active": true, "kinetic_energy": "Ag 40%, Cd 35%"}, {"frequency_cm-1": 75, "symmetry": "A", "relative_intensity": 0, "raman_active": true, "kinetic_energy": "Cd 27%, Ag 26%, Zn 19%"}, {"frequency_cm-1": 82, "symmetry": "A", "relative_intensity": 0, "raman_active": true, "kinetic_energy": "Zn 35%, Ag 22%, Cd 18%"}, {"frequency_cm-1": 87, "symmetry": "A", "relative_intensity": 0, "raman_active": true, "kinetic_energy": "Zn 54%, Ga 19%, S 18%"}, {"frequency_cm-1": 96, "symmetry": "A", "relative_intensity": 0, "raman_active": true, "kinetic_energy": "Zn 46%, Ga 29%, S 19%"}, {"frequency_cm-1": 99, "symmetry": "A", "relative_intensity": 0, "raman_active": true, "kinetic_energy": "Zn 56%, Ga 24%"}, {"frequency_cm-1": 110, "symmetry": "A", "relative_intensity": 1, "raman_active": true, "kinetic_energy": "Zn 47%, Ga 31%"}, {"frequency_cm-1": 112, "symmetry": "A", "relative_intensity": 0, "raman_active": true, "kinetic_energy": "Zn 49%, Ga 25%"}, {"frequency_cm-1": 136, "symmetry": "A", "relative_intensity": 0, "raman_active": true, "kinetic_energy": "Ga 36%, S 21%, Zn 20%"}, {"frequency_cm-1": 141, "symmetry": "A", "relative_intensity": 4, "raman_active": true, "kinetic_energy": "Zn 56%, S 15%"}, {"frequency_cm-1": 153, "symmetry": "A", "relative_intensity": 12, "raman_active": true, "kinetic_energy": "Zn 42%, S 20%, Ga 18%"}, {"frequency_cm-1": 166, "symmetry": "A", "relative_intensity": 8, "raman_active": true, "kinetic_energy": "Zn 46%, Ga 23%, S 15%"}, {"frequency_cm-1": 171, "symmetry": "A", "relative_intensity": 0, "raman_active": true, "kinetic_energy": "Ga 40%, Zn 27%, S 19%"}, {"frequency_cm-1": 176, "symmetry": "A", "relative_intensity": 2, "raman_active": true, "kinetic_energy": "Zn 41%, Ga 37%, S 17%"}, {"frequency_cm-1": 179, "symmetry": "A", "relative_intensity": 1, "raman_active": true, "kinetic_energy": "Zn 41%, Ga 31%, S 19%"}, {"frequency_cm-1": 229, "symmetry": "A", "relative_intensity": 44, "raman_active": true, "kinetic_energy": "S 76%, Zn 15%"}, {"frequency_cm-1": 232, "symmetry": "A", "relative_intensity": 41, "raman_active": true, "kinetic_energy": "S 85%"}, {"frequency_cm-1": 234, "symmetry": "A", "relative_intensity": 54, "raman_active": true, "kinetic_energy": "S 80%"}, {"frequency_cm-1": 244, "symmetry": "A", "relative_intensity": 81, "raman_active": true, "kinetic_energy": "S 81%"}, {"frequency_cm-1": 251, "symmetry": "A", "relative_intensity": 24, "raman_active": true, "kinetic_energy": "S 83%"}, {"frequency_cm-1": 255, "symmetry": "A", "relative_intensity": 14, "raman_active": true, "kinetic_energy": "S 89%"}, {"frequency_cm-1": 256, "symmetry": "A", "relative_intensity": 31, "raman_active": true, "kinetic_energy": "S 75%"}, {"frequency_cm-1": 265, "symmetry": "A", "relative_intensity": 15, "raman_active": true, "kinetic_energy": "S 82%"}, {"frequency_cm-1": 267, "symmetry": "A", "relative_intensity": 29, "raman_active": true, "kinetic_energy": "S 79%, Zn 18%", "motion": "stretches Zn–S"}, {"frequency_cm-1": 282, "symmetry": "A", "relative_intensity": 50, "raman_active": true, "kinetic_energy": "S 89%", "motion": "stretches Zn–S"}, {"frequency_cm-1": 286, "symmetry": "A", "relative_intensity": 100, "raman_active": true, "kinetic_energy": "S 80%", "motion": "stretches Zn–S"}, {"frequency_cm-1": 291, "symmetry": "A", "relative_intensity": 74, "raman_active": true, "kinetic_energy": "S 81%", "motion": "stretches Zn–S"}, {"frequency_cm-1": 295, "symmetry": "A", "relative_intensity": 41, "raman_active": true, "kinetic_energy": "S 88%", "motion": "stretches Zn–S"}, {"frequency_cm-1": 305, "symmetry": "A", "relative_intensity": 25, "raman_active": true, "kinetic_energy": "S 85%", "motion": "stretches Zn–S"}, {"frequency_cm-1": 305, "symmetry": "A", "relative_intensity": 24, "raman_active": true, "kinetic_energy": "S 82%, Zn 16%", "motion": "stretches Zn–S"}, {"frequency_cm-1": 325, "symmetry": "A", "relative_intensity": 6, "raman_active": true, "kinetic_energy": "S 89%", "motion": "stretches Zn–S"}, {"frequency_cm-1": 337, "symmetry": "A", "relative_intensity": 14, "raman_active": true, "kinetic_energy": "S 87%", "motion": "stretches Ga–S"}, {"frequency_cm-1": 342, "symmetry": "A", "relative_intensity": 10, "raman_active": true, "kinetic_energy": "S 91%", "motion": "stretches Ga–S"}, {"frequency_cm-1": 347, "symmetry": "A", "relative_intensity": 11, "raman_active": true, "kinetic_energy": "S 87%", "motion": "stretches Ga–S"}, {"frequency_cm-1": 349, "symmetry": "A", "relative_intensity": 24, "raman_active": true, "kinetic_energy": "S 78%, Ga 21%", "motion": "stretches Ga–S"}, {"frequency_cm-1": 353, "symmetry": "A", "relative_intensity": 36, "raman_active": true, "kinetic_energy": "S 80%, Ga 19%", "motion": "stretches Ga–S"}, {"frequency_cm-1": 359, "symmetry": "A", "relative_intensity": 27, "raman_active": true, "kinetic_energy": "S 82%, Ga 17%", "motion": "stretches Ga–S"}, {"frequency_cm-1": 360, "symmetry": "A", "relative_intensity": 24, "raman_active": true, "kinetic_energy": "S 87%", "motion": "stretches Ga–S"}, {"frequency_cm-1": 362, "symmetry": "A", "relative_intensity": 61, "raman_active": true, "kinetic_energy": "S 81%, Ga 19%", "motion": "stretches Ga–S"}]}, "structure": {"cell": {"a": 6.421, "b": 6.683, "c": 7.917, "alpha": 90.15, "beta": 90.03, "gamma": 89.86}, "sites": [["Ag", "1a", 0, 0, 0], ["Ag", "1a", 0.4882, 0.3203, 0.515], ["Cd", "1a", 0.9903, 0.4999, 0.2605], ["Zn", "1a", 0.4889, 0.8412, 0.2557], ["Zn", "1a", 0.4868, 0.833, 0.7584], ["Zn", "1a", 0.9888, 0.4995, 0.7581], ["Ga", "1a", 0.4896, 0.3445, 1.0032], ["Ga", "1a", 0.985, 0.9879, 0.5137], ["S", "1a", 0.3424, 0.9647, 0.5087], ["S", "1a", 0.3532, 0.5067, 0.775], ["S", "1a", 0.3851, 0.5047, 0.2431], ["S", "1a", 0.3915, 0.0129, 0.0058], ["S", "1a", 0.8438, 0.3524, 0.9934], ["S", "1a", 0.8523, 0.8547, 0.2726], ["S", "1a", 0.8528, 0.823, 0.7412], ["S", "1a", 0.8839, 0.3138, 0.5241]], "relaxed_in": "r²SCAN", "starting_structure": "a calculated one from the Materials Project"}, "ground_state": {"method": "r²SCAN", "program": "dft", "energy_above_hull_meV_per_atom": 8, "magnetic_order": "none"}, "notes_on_the_results": {"notes": ["The second strongest line, at 244 cm⁻¹, is 81% as strong as the strongest, so a small error could make them change places.", "The Born charges, as means over directions and each element's atoms, are 0.96 for Ag, 2.19 for Cd, 2.07 for Zn, 2.67 for Ga and −1.96 for S. A line's dipole needn't follow from the mean Born charges, since their principal values run from −2.54 to −1.36 for S."]}, "run_times": {"this_property": ["r²SCAN DFPT Γ-point phonons, permittivity and Born charges with their ground state (16 atoms, 48 k-points, further k-points of its own for the field's response): 3.4 min on 16 vCPUs (AMD EPYC)."]}}